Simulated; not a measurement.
{"formula": "BaAg2SnSb2", "space_group": "P-3m1", "property": "Mössbauer parameters", "of": {"nucleus": "119Sn"}, "method": {"name": "r²SCAN+rVV10", "program": "dft", "known_error": "In our tests its isomer shifts missed 27 measured ones by 0.12 mm/s on average, and its splittings were typically a quarter off, and too large for tin(II)."}, "notes": ["The parameters are for atoms at rest. Velocities are for the γ ray of 23.87 keV. The splitting has the sign of eQVzz, for the excited level's tabulated quadrupole moment Q of −132 mb (Stone, IAEA, INDC(NDS)-0833, 2021).", "The isomer shift is against CaSnO₃ or SnO₂, from the density at the nucleus by a straight line that is fitted to the measured shifts of 27 sites. How well it ranks similar crystals hasn't been tested.", "Spin–orbit coupling is left out, which can move the gradients at and beside Sn and Sb. In our tests it moved some heavy elements' by next to nothing, and Bi's in Bi₂Se₃ by over half."], "structure": {"cell": {"a": 4.854, "c": 8.106}, "sites": [["Ba", "1a", 0, 0, 0], ["Ag", "2d", "1/3", "2/3", 0.3188], ["Sn", "1b", 0, 0, 0.5], ["Sb", "2d", "1/3", "2/3", 0.7364]], "relaxed_in": "r²SCAN+rVV10", "starting_structure": "a calculated one from the Open Quantum Materials Database"}, "values": {"sites": {"Sn": {"isomer_shift_mm_per_s": 3.46, "quadrupole_splitting_mm_per_s": 0.25, "Vzz_1e21_V_per_m2": -3.04, "asymmetry": 0, "Vzz_axis": "along c"}}}, "ground_state": {"method": "r²SCAN+rVV10", "program": "dft", "energy_above_hull_meV_per_atom": 95, "magnetic_order": "none"}, "notes_on_the_results": {"notes": ["By Löwdin's projections, Sn's valence shell holds 1.87 s and 2.22 p electrons, of which the p orbital along the axis of Vzz holds 0.74 electrons, and the two across it 0.74 each on average. These counts move charge from anions to cations, so they compare only between sites with like neighbours, and to about 0.03 electron. In our tests an imbalance of under 0.2 electron followed the gradient poorly. In a few test crystals an s electron was worth about +3.6 mm/s of shift, and a p electron −0.4.", "The remaining notes are on the crystal's structure and ground state.", "The crystal's relaxation began in space group P3m1 with 6 atoms in the primitive cell, and ended within 0.03 Å of the higher symmetry of space group P-3m1."]}, "run_times": {"this_property": ["r²SCAN+rVV10 single point with electric field gradients, 2 runs (6 atoms): 9 s (1,352 k-points) and 30 s (2,890 k-points) on 16 vCPUs.", "r²SCAN+rVV10 single point (6 atoms, 600 k-points): 42 s on 4 vCPUs (Intel Xeon).", "Together these used 13 vCPU-minutes."]}}